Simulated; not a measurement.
{"formula": "EuGa2Al2", "space_group": "I4/mmm", "property": "relaxed structure and formation energy", "method": {"name": "r²SCAN", "program": "dft", "known_error": "On alloys and other crystals with few anions or none in our tests, it missed measured formation enthalpies by 0.05 eV per atom and volumes by 1.5% on average. Its competing phases and elements may have used one too. Put on one zero, their energies agreed within 0.13 meV per atom in nine of ten, but about one magnetic run in fifty ended in another state."}, "notes": ["A learned potential took the relaxation's first steps, and DFT finished it. No distortion of lower symmetry was looked for, except any that an order of spins or orbitals brings, so the crystal may be unstable against one.", "The hull is built from a list of measured and predicted phases of these elements, in the same method. Most of those were relaxed by a learned potential and then loosely by DFT, which in a few left the potential's cell as it was.", "The states at the Fermi level are averaged over about 0.1 eV.", "Our list of phases has no other structure of this formula, so none was compared.", "r²SCAN puts Eu's filled 4f levels too high, which narrows the gap of a compound of divalent Eu or closes it, and its volume can be 5% too small.", "r²SCAN can choose the wrong magnetic order in a metal."], "values": {"formation_energy_eV_per_atom": -0.487, "energy_above_hull_meV_per_atom": 0, "cohesive_energy_eV_per_atom": 3.5, "band_gap_eV": 0.0, "states_at_fermi_level_per_eV_per_atom": 0.29, "unenhanced_sommerfeld_coefficient_mJ_per_K2_per_mol_of_atoms": 0.69, "density_g_per_cm3": 5.75, "volume_Å3_per_atom": 19.95, "magnetic_order": "ferromagnetic", "kind_of_order_is_decided_in_this_method": true, "net_moment_μB_per_formula_unit": 7.04, "dimensions_of_bonding": 3, "is_polar": false, "nearest_neighbours_Å": {"Ga–Ga": 2.49, "Ga–Al": 2.6, "Eu–Ga": 3.27}, "neighbours": {"Eu": "8 Ga at 3.27 Å and 8 Al at 3.47 Å", "Ga": "1 Ga at 2.49 Å, 4 Al at 2.60 Å and 4 Eu at 3.27 Å", "Al": "4 Ga at 2.60 Å, 4 Al at 3.02 Å and 4 Eu at 3.47 Å [distorted cuboctahedron]"}, "lowest_mixture_of_other_formulas": [{"formula": "EuGaAl3", "space_group": "I4mm", "share_of_atoms": 0.667, "formation_energy_eV_per_atom": -0.407, "structure_is_by_analogy": true}, {"formula": "EuGa4", "space_group": "I4/mmm", "share_of_atoms": 0.333, "formation_energy_eV_per_atom": -0.504, "structure_is_from": "the Materials Project"}], "energy_above_that_mixture_meV_per_atom": -48}, "measured": ["The measured magnetic order is antiferromagnetic, in a cycloidal pattern, at 1.5 K, by neutron diffraction, on a powder (Vibhakar et al., arXiv:2304.07903, 2023).", "The measured Néel temperature is 19.5 K, by neutron diffraction, on a single crystal (Moya et al., arXiv:2110.11935, 2021).", "The measured direction of the moments is in the basal plane, in a cycloid, at 1.5 K, by neutron diffraction, on a powder (Vibhakar et al., arXiv:2304.07903, 2023).", "A real order can be non-collinear, or repeat over a longer distance than any of the few arrangements that are calculated.", "Measured: saturation moment per atom 1.4 μB (tetragonal ordered BaAl4-type, Al on 4d and Ga on 4e, single crystal, 1.8 K, magnetisation isotherms up to 7 T)."], "structure": {"cell": {"a": 4.275, "c": 10.918}, "sites": [["Eu", "2a", 0, 0, 0], ["Ga", "4e", 0, 0, 0.3861], ["Al", "4d", 0, 0.5, 0.25]], "relaxed_in": "r²SCAN", "before_relaxation": {"source": "a calculated one from the Materials Project", "space_group": "I4/mmm", "cell": {"a": 4.272, "c": 10.961}, "sites": [["Eu", "2a", 0, 0, 0], ["Ga", "4e", 0, 0, 0.3859], ["Al", "4d", 0, 0.5, 0.25]]}}, "notes_on_the_results": {"notes": ["The formation energy is relative to distorted bcc Eu (antiferromagnetic in r²SCAN), α-Ga and fcc Al.", "The relaxed crystal is itself among the listed phases, one from the Materials Project, and the Materials Project or the COD lists a sample in its space group.", "Its electrons could fill whole bands, but these overlap the next by at least 0.73 eV."]}, "run_times": {"relaxation_and_ground_state": ["r²SCAN single point, 7 runs (spin-polarised): from 6 s (5 atoms, 128 k-points) to 16 s (5 atoms, 1,024 k-points) on 4 vCPUs (AMD EPYC), summing to 78 s.", "r²SCAN single point, 4 runs (spin-polarised): from 9 s (10 atoms, 288 k-points, light settings) to 25 s (20 atoms, 256 k-points) on 16 vCPUs (AMD EPYC), summing to 57 s.", "r²SCAN relaxation (5 atoms, 400 k-points, spin-polarised, 5 steps): 11 s on 4 vCPUs (AMD EPYC).", "r²SCAN relaxation, 2 runs (10 atoms, spin-polarised, 4 steps): 10 s (196 k-points) and 13 s (512 k-points) on 16 vCPUs (AMD EPYC).", "r²SCAN single point with band energies (5 atoms, 1,024 k-points, bands at 199 k-points, spin-polarised): 11 s on 16 vCPUs (AMD EPYC).", "Together these used 30 vCPU-minutes."]}}